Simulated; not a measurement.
{"title": "Electromigration barriers: the Cu adatom on Cu2Al3(0001)", "crystal": {"formula": "Cu2Al3", "structure": "D513", "space group": "P-3m1 (164)", "r²SCAN conventional cell's edges in Å, and its angles": [4.102, 4.102, 4.992, 90.0, 90.0, 120.0]}, "face": "A bare cut whose top atoms have shifted to the lowest form that was found within its own cell. The learned potentials PET-MAD and PET-OMat searched each of this plane's 5 cuts for such forms, and DFT relaxed their lowest few. Such a form can have a whole layer shifted, or atoms exchanged. Another cut was the lowest before that search, but in deeper slabs this form lies 0.09 J/m² (about 7% of the plane's surface energy) under it in r²SCAN. The lower one is richer in Al, so their order is that for a stoichiometric bulk's chemical potentials at 300 °C, and can reverse in a bulk that is short of Al. There was no search for a wider reconstruction. It has Al outermost. Those cuts are all between whole layers. A face with only part of its top layer wasn't among them, and can be lower.", "method": "Plane-wave PAW DFT, in a periodic slab of 90 atoms, 8.9 Å thick, with its lowest layers held, about 15 Å of vacuum and a dipole correction, at the perfect crystal's lattice at 0 K, with no spin–orbit coupling or zero-point energy. The learned potential PET-MAD proposed the starting structures, and gives none of the values. Structures and vibrations are r²SCAN's, without spin, with 0.25 eV of Gaussian smearing and k-points about 0.26 Å⁻¹ apart. Energies are single points on an interpolated mesh that is twice as fine, extrapolated from 0.15 eV of smearing to none, each with a search for lower electronic and magnetic states at 0.29 Å⁻¹. PBEsol and RPBE take those structures, scaled to their own volumes of the crystal. The smooth cutoff's middle is 450 eV in r²SCAN and 360 eV in the others.", "lab_check": "This method missed its lab check. The main method differed from 11 measured barriers of a metal's own adatom, on faces of Al, Cu, Ir, Rh and W, by 22% on average (9 too high), and gave no value for 1 more. Our limit for passing is 20%. Vacancies, formation energies and compounds' faces are unchecked.", "our_tests": "In r²SCAN, on pure metals, larger slabs moved 47 defects' easiest barriers on average by 5% of their mean size (0.29 eV at most, and 8 by over 10%), their formation energies by 10% (0.22 eV, and 22), and 39 activation energies by 4% (0.28 eV, and 7). Denser k-points moved barriers and activation energies by under 1% on average, and δD's prefactor by up to twofold. Compounds' faces weren't tested so. A search can miss a lower form or route. ", "about": "As this defect travels it carries 1 Cu atom with it. A migration barrier is the highest saddle of the lowest route found on which the defect advances without end, over the lowest form that has the same atoms, which needn't lie on that route. How much it carries depends on its number too, so the activation energy adds its formation energy, with atoms taken from or given to the bulk. That is an effective energy at 300 °C, with the chemical potentials that the bulk's single defects set at the exact composition. δD is its number per area in equilibrium, with its vibrations' entropy, times its diffusion coefficient and an atom's volume, on a terrace with no steps or thermal expansion. Neither δD nor the activation energy is given where it forms for under 0.15 eV in this slab, since a face with so cheap a defect wouldn't stay in this form. Rates are from classical harmonic transition-state theory, with the forms in equilibrium with each other, and are poor for barriers under about 0.15 eV. All methods use r²SCAN's vibrations of all the free atoms, in which any mode under 0.7 THz counts as that, but for a saddle's unstable one. Diffusion is that of a walk on the listed hops. A hop with no prefactor of its own takes that of r²SCAN's limiting one, and a form with no vibrations of its own takes the entropy of r²SCAN's lowest. The walk's count of parallel paths can be threefold off. The temperatures stand for a working chip, an accelerated test and the hottest step in making its wiring, at zero pressure. The current's force isn't calculated here. Lengths are in Å, volumes in Å³, charges in e and moments in μB. Directions have three indices. Bader charges are rough, and are left out where the program found their basins unstable.", "search": {"about": "The potential tried the extra atom's hops, alone and in exchange with a neighbour. The defect could have at most two further misplaced atoms or empty sites, within about 5 Å, and no deeper than 1.6 Å. That width left out its displaced neighbours. It sought no saddle over 7 eV. r²SCAN screened the likely hops by single points, and refined the lowest routes by climbing-image elastic bands.", "on the potential": {"forms": 3, "elastic bands": 16}, "in r²SCAN": {"single points": 5, "relaxations": 3, "elastic bands": 2}}, "effective formation energy of its lowest form, eV": {"PBEsol": -0.05}, "supercell": [[6.1526, -10.6565, 0.0], [6.1526, 10.6565, 0.0], [0.0, 0.0, 24.0]], "top layers of the clean face, in r²SCAN": {"Al": {"mean Bader charge": 1.35}, "Cu": {"mean Bader charge": -2.72}}, "forms, with energies over each method's lowest": [{"form": 1, "energy, eV": {"r²SCAN": 0.0, "PBEsol": 0.0, "RPBE": 0.0}, "in r²SCAN": {"parts": [{"part": "Cu adatom", "height over the top": 0.64, "straight beneath": "Al, 2.3 down", "neighbours": {"Al": "1 at 2.33, 3 at 2.48", "Cu": "3 at 2.63"}, "Bader charge": -1.04}], "structure": {"elements, in order": "Al18Cu18Al36Cu19", "positions": [[0.0, 0.0, 7.297], [2.0509, 1.1841, 9.0453], [2.0509, 3.5522, 7.297], [4.1017, 4.7362, 9.0453], [4.1017, 7.1044, 7.297], [6.1526, 8.2884, 9.0453], [2.0509, -3.5522, 7.297], [4.1017, -2.3681, 9.0453], [4.1017, 0.0, 7.297], [6.1526, 1.1841, 9.0453], [6.1526, 3.5522, 7.297], [8.2034, 4.7362, 9.0453], [4.1017, -7.1044, 7.297], [6.1526, -5.9203, 9.0453], [6.1526, -3.5522, 7.297], [8.2034, -2.3681, 9.0453], [8.2034, 0.0, 7.297], [10.2543, 1.1841, 9.0453], [2.0509, 1.1841, 6.5], [4.1017, 2.3681, 8.0941], [4.1017, 4.7362, 6.5], [6.1526, 5.9203, 8.0941], [6.1526, 8.2884, 6.5], [2.0509, -1.1841, 8.0941], [4.1017, -2.3681, 6.5], [6.1526, -1.1841, 8.0941], [6.1526, 1.1841, 6.5], [8.2034, 2.3681, 8.0941], [8.2034, 4.7362, 6.5], [4.1017, -4.7362, 8.0941], [6.1526, -5.9203, 6.5], [8.2034, -4.7362, 8.0941], [8.2034, -2.3681, 6.5], [10.2543, -1.1841, 8.0941], [10.2543, 1.1841, 6.5], [6.1526, -8.2884, 8.0941], [4.1105, 2.3733, 10.6213], [-0.0109, -0.0065, 12.327], [4.0827, -2.3588, 13.9768], [4.1466, 2.3941, 15.5399], [6.1522, 5.9207, 10.6294], [2.0512, 3.565, 12.3267], [6.1357, 1.1964, 13.9769], [6.1552, 5.919, 15.4416], [2.0508, -1.1939, 10.6214], [4.1023, 7.1043, 12.3304], [8.2036, 4.7364, 13.9654], [2.0517, -1.2357, 15.5408], [6.1533, -1.1843, 10.6251], [2.051, -3.5596, 12.3287], [6.1511, -5.9414, 13.9773], [6.1492, -1.1817, 15.4107], [8.2036, 2.3677, 10.6294], [4.1125, -0.0058, 12.3267], [8.2032, -2.3677, 13.9574], [8.2037, 2.3711, 15.4418], [4.1021, -4.7358, 10.6295], [6.1591, 3.5561, 12.3284], [10.2721, 1.1968, 13.9775], [4.0997, -4.737, 15.4417], [8.2033, -4.7352, 10.6252], [4.0952, -7.1003, 12.3288], [2.0502, 1.1844, 13.7399], [8.2033, -4.7397, 15.4104], [10.2535, -1.1843, 10.6251], [6.1516, -3.5525, 12.3304], [4.1039, 4.716, 13.9772], [10.2575, -1.1818, 15.4101], [6.1441, -8.2834, 10.6218], [8.2036, 0.0012, 12.3303], [6.1719, 8.297, 13.9776], [6.1075, -8.262, 15.542], [2.051, 1.1842, 11.397], [4.0592, 0.0252, 14.8337], [4.1012, 4.7361, 11.4696], [6.1568, 3.5549, 14.7991], [6.1526, 8.2892, 11.4697], [2.051, -3.5569, 14.7994], [4.1017, -2.367, 11.4694], [6.1496, -3.5535, 14.7858], [6.1519, 1.1839, 11.4694], [8.2036, 0.0039, 14.7857], [8.2034, 4.7364, 11.4587], [4.0977, -7.1014, 14.7994], [6.1532, -5.9206, 11.4697], [2.0518, 3.5035, 14.834], [8.2034, -2.3679, 11.461], [4.1047, 7.103, 14.7858], [10.2551, 1.1839, 11.4698], [0.043, 0.0237, 14.8347], [2.0505, 1.1847, 16.0736]]}}}, {"form": 2, "energy, eV": {"r²SCAN": 0.49, "PBEsol": 0.49, "RPBE": 0.42}, "in r²SCAN": {"parts": [{"part": "Cu on Al's site", "site's depth under the top": 0.0}, {"part": "Al adatom", "height over the top": 0.86, "straight beneath": "Al, 2.6 down", "neighbours": {"Cu": "1 at 2.51, 2 at 2.67, 1 at 2.92", "Al": "1 at 2.57, 2 at 2.68"}}], "the parts' distances from each other, from an antisite's lattice site": [2.32]}}, {"form": 3, "energy, eV": {"r²SCAN": 1.25, "PBEsol": 1.21, "RPBE": 0.96}, "in r²SCAN": {"parts": [{"part": "Cu adatom", "height over the top": 1.41, "straight beneath": "Cu, 2.2 down", "neighbours": {"Cu": "1 at 2.25", "Al": "3 at 2.70"}}]}}], "hops, with energies likewise": [{"hop": 1, "from form": 1, "to form": 3, "moves": ["Cu goes 2.49 Å"], "saddle, eV": {"r²SCAN": 1.26, "PBEsol": 1.22, "RPBE": 0.96}, "r²SCAN Vineyard prefactor from form 1, THz": 8.7}, {"hop": 2, "from form": 1, "to form": 2, "moves": ["Cu goes 2.57 Å, from off the sites to Al's site", "Al goes 2.26 Å, from Al's site to off the sites"], "saddle, eV": {"r²SCAN": 1.24, "PBEsol": 1.24, "RPBE": 1.06}, "r²SCAN Vineyard prefactor from form 1, THz": 13.0}], "directions": {"in any direction": {"the hops in one period of r²SCAN's route, each in some orientation and sense": [2, 2], "limiting hop": {"r²SCAN": 2, "PBEsol": 1, "RPBE": 1}, "migration barrier, eV": {"r²SCAN": 1.24, "PBEsol": 1.22, "RPBE": 0.96, "spread": "0.28 eV, or 25% of their mean size"}, "rates": {"r²SCAN unstable mode, i THz": 2.0, "r²SCAN Vineyard prefactor from form 1, in the fixed cell, THz": 13.0, "prefactor in a method with another limiting hop or lowest form, from r²SCAN's vibrations of those, as used, THz": {"PBEsol": 8.7, "RPBE": 8.7}, "log10 of the passages over one such saddle each way, per second, over the number of defects in the lowest form": {"100 °C": {"r²SCAN": -3.7, "PBEsol": -3.5, "RPBE": -0.1, "spread": 3.6}, "300 °C": {"r²SCAN": 2.2, "PBEsol": 2.2, "RPBE": 4.5, "spread": 2.3}, "400 °C": {"r²SCAN": 3.8, "PBEsol": 3.8, "RPBE": 5.7, "spread": 1.9}}}, "log10 of the defect's own diffusion coefficient at 300 °C, in cm²/s": {"r²SCAN": -12.6, "PBEsol": -12.5, "RPBE": -10.5}, "limiting saddle, in r²SCAN": {"moving atoms": [{"element": "Cu", "off the straight line": 0.43, "neighbours": {"Cu": "1 at 2.38, 1 at 2.42", "Al": "1 at 2.45, 1 at 2.50"}, "Bader charge": -0.4}, {"element": "Al", "off the straight line": 0.1, "neighbours": {"Cu": "3 at 2.51", "Al": "1 at 2.60, 1 at 2.84, 1 at 2.89"}, "Bader charge": 0.89}], "structure": {"elements, in order": "Al18Cu18Al36Cu19", "positions": [[0.0, 0.0, 7.297], [2.0509, 1.1841, 9.0453], [2.0509, 3.5522, 7.297], [4.1017, 4.7362, 9.0453], [4.1017, 7.1044, 7.297], [6.1526, 8.2884, 9.0453], [2.0509, -3.5522, 7.297], [4.1017, -2.3681, 9.0453], [4.1017, 0.0, 7.297], [6.1526, 1.1841, 9.0453], [6.1526, 3.5522, 7.297], [8.2034, 4.7362, 9.0453], [4.1017, -7.1044, 7.297], [6.1526, -5.9203, 9.0453], [6.1526, -3.5522, 7.297], [8.2034, -2.3681, 9.0453], [8.2034, 0.0, 7.297], [10.2543, 1.1841, 9.0453], [2.0509, 1.1841, 6.5], [4.1017, 2.3681, 8.0941], [4.1017, 4.7362, 6.5], [6.1526, 5.9203, 8.0941], [6.1526, 8.2884, 6.5], [2.0509, -1.1841, 8.0941], [4.1017, -2.3681, 6.5], [6.1526, -1.1841, 8.0941], [6.1526, 1.1841, 6.5], [8.2034, 2.3681, 8.0941], [8.2034, 4.7362, 6.5], [4.1017, -4.7362, 8.0941], [6.1526, -5.9203, 6.5], [8.2034, -4.7362, 8.0941], [8.2034, -2.3681, 6.5], [10.2543, -1.1841, 8.0941], [10.2543, 1.1841, 6.5], [6.1526, -8.2884, 8.0941], [4.11, 2.3651, 10.6333], [0.0049, 0.0019, 12.2901], [4.0653, -2.3221, 13.9863], [4.0761, 2.3265, 15.5091], [6.1572, 5.9077, 10.6227], [2.0517, 3.545, 12.3138], [6.1865, 1.2083, 13.9682], [6.1482, 5.9421, 15.5025], [2.0638, -1.1816, 10.6091], [4.0897, 7.0966, 12.2903], [8.1873, 4.7207, 13.985], [0.6201, -2.0387, 16.2258], [6.1546, -1.1814, 10.6343], [2.065, -3.5489, 12.3029], [6.1542, -5.9256, 13.9604], [6.1692, -1.1766, 15.4208], [8.2091, 2.3702, 10.6362], [4.125, 0.0034, 12.3155], [8.2134, -2.3601, 13.9659], [8.2196, 2.3608, 15.4669], [4.1059, -4.7359, 10.631], [6.1595, 3.5476, 12.3468], [10.2679, 1.1697, 13.9762], [4.1001, -4.727, 15.3702], [8.1991, -4.7387, 10.6157], [4.1031, -7.1063, 12.3329], [2.0841, 1.1782, 13.8768], [8.1981, -4.7402, 15.4041], [10.2446, -1.1779, 10.6182], [6.1315, -3.5414, 12.3273], [4.1207, 4.7138, 13.989], [10.2635, -1.2179, 15.4623], [6.1535, -8.2855, 10.6215], [8.2066, 0.0048, 12.3325], [6.1213, 8.2515, 13.7388], [6.1912, -8.3124, 15.405], [2.0558, 1.1751, 11.4424], [4.1698, 0.0248, 14.769], [4.1049, 4.7297, 11.4783], [6.1519, 3.5523, 14.8437], [6.1577, 8.2891, 11.3933], [2.0147, -3.5348, 14.7864], [4.0993, -2.363, 11.468], [6.1539, -3.5464, 14.7819], [6.1633, 1.1888, 11.4656], [8.231, -0.0032, 14.8058], [8.2059, 4.7409, 11.4798], [4.115, -7.1142, 14.7987], [6.154, -5.9194, 11.4638], [2.0596, 3.5521, 14.7771], [8.1986, -2.369, 11.4663], [4.1121, 7.0972, 14.7754], [10.2618, 1.1825, 11.4728], [0.0193, -0.0583, 14.7953], [2.1275, -0.0529, 15.9921]]}}}}, "for reference, copper's adatom on (111), calculated alike": {"migration barrier, eV": {"r²SCAN": 0.05, "PBEsol": 0.05, "RPBE": 0.05}, "activation energy, with its formation, eV": {"r²SCAN": 0.94, "PBEsol": 0.99, "RPBE": 0.75}}, "doubts": ["Some of these results are doubtful; see the notes after them."], "notes_on_the_results": {"doubts": ["In r²SCAN the Al adatom on (0001) forms for under 0.15 eV, so in equilibrium this face wouldn't stay in this form.", "In r²SCAN the Cu adatom on (0001) forms for under 0.15 eV, so in equilibrium this face wouldn't stay in this form."]}, "run_times": ["r²SCAN relaxation of the crystal, and its stresses in each functional, in the DFT code (5 atoms): 95 s on 16 vCPUs (AMD EPYC).", "r²SCAN relaxation of the clean face in the DFT code (10 atoms): 10 s on 16 vCPUs (Intel Xeon).", "r²SCAN relaxation, 4 runs (90 to 91 atoms): 8 to 14 s each on one H100.", "r²SCAN single point, with a search for lower electronic states, in the DFT code, 6 runs (90 to 91 atoms): 20 to 31 s each on one H100.", "PBEsol single point, with a search for lower electronic states, in the DFT code, 6 runs (90 to 91 atoms): 13 to 23 s each on one H100.", "RPBE single point, with a search for lower electronic states, in the DFT code, 6 runs (90 to 91 atoms): 14 to 20 s each on one H100.", "r²SCAN vibrations in the DFT code (90 atoms): 19 s on one H100.", "search for forms and paths on a learned potential (91 atoms): 611 s on 16 vCPUs (AMD EPYC).", "r²SCAN single points on proposed structures in the DFT code (91 atoms): 11 s on one H100.", "r²SCAN climbing-image elastic band in the DFT code, 2 runs (91 atoms): 21 to 22 s each on one H100.", "r²SCAN vibrations, for some of the atoms, in the DFT code, 9 runs (91 atoms): 62 to 87 s each on one H100."]}